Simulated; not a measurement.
{"formula": "Ag2BiSbSe4", "space_group": "Imma", "property": "point defect", "of": {"defect": "interstitial H"}, "method": {"name": "HSE06 supercell at one k-point, with the atoms held where r²SCAN left them after a search in PBEsol, and corrected for its size", "program": "VASP 6.6.1, with our DFT code for the band gap and the permittivities, our DFT code for the step to the valence-band top, and pydefect 0.10.1 for the correction", "known_error": "Hydrogen's levels were 0.09 eV from measured ones on average in eight semiconductors. Any check of this hybrid's levels against measurement, here or in the notes, used r²SCAN's step from the supercell's highest filled level to the valence-band top. None was repeated with the hybrid's own step, which is used here. That step is calculated in our DFT code, and is taken to be the same in VASP."}, "notes": ["Only its likeliest places were calculated, so a lower one may have been missed. Only the nearest neighbours are listed, so longer bonds may be left out.", "The remaining notes are on the crystal's structure and ground state.", "r²SCAN puts Cu's and Ag's filled d levels too high, so such a compound's gap is typically 0.6 to 1.1 eV too narrow, and can close."], "caution": "Some of these results are doubtful; see the notes after them.", "structure": {"cell": {"a": 8.181, "b": 8.224, "c": 11.604}, "sites": [["Ag", "4a", 0, 0, 0], ["Ag", "4c", 0.25, 0.25, 0.25], ["Bi", "4b", 0, 0, 0.5], ["Sb", "4d", 0.25, 0.25, 0.75], ["Se", "8h", 0, 0.0015, 0.246], ["Se", "8i", 0.2419, 0.25, 0.0007]], "relaxed_in": "r²SCAN", "starting_structure": "a calculated one from the Alexandria database"}, "values": {"host_band_gap_eV": 0.66, "stable_charges": [1, -1], "transition_levels": [{"charges": "+1/-1", "above_valence_band_eV": 0.55, "below_conduction_band_eV": 0.11}]}, "ground_state": {"method": "r²SCAN", "program": "our DFT code", "energy_above_hull_meV_per_atom": 18, "magnetic_order": "none"}, "notes_on_the_results": {"notes": ["Charges from +1 to −1 were calculated, in a supercell of 64 atoms whose images lie 11.6 Å apart. There, at one mean-value k-point, away from Γ, VASP relaxed twelve defect structures with PBEsol, and then, with r²SCAN, the best at each charge that the defect held. A relaxation stops, often at its first step in the second functional, once it is predicted to gain under 4 meV more in the first or 8 meV in the second, and that gain is counted. One that runs out of steps may have up to 50 meV left. The size correction (after Kumagai and Oba) uses a static permittivity of 80 to over 200 by axis.", "VASP then ran HSE06 on three of the defect's structures and on the perfect cell, with the atoms held. Those are the states that were stable in r²SCAN or might become so, and the hybrid hasn't tested any other charge. The valence-band top is the perfect cell's highest level, moved by HSE06's own step from its k-point to the true top, and the gap of 0.7 eV is HSE06's by our DFT code. These values leave out spin–orbit coupling, which narrows the ground state's gap by 0.08 eV. The step from the perfect cell's highest filled level to the valence-band top is 0.39 eV, by two HSE06 runs in our DFT code on r²SCAN's structures: the perfect supercell at its one k-point, and the crystal's own cell on a k-mesh. Having only one k-point shifts that level, usually downwards through the exact exchange, and counting the step from it cancels that error.", "As the Fermi level rises through the gap, the defect's charge goes from +1 to −1. (+1/−1) lies 0.55 eV above the valence-band top and 0.11 eV below the conduction-band bottom. It takes more than one electron at once (negative U), and there the charge 0 lies 0.10 eV higher by a hydrogen-like estimate.", "Counting from the valence-band top, the study from r²SCAN's energies, in the same gap, has (+1/−1) at 0.54 eV.", "At a charge of +1, it has 1 Se at 1.55 Å and 1 Ag at 1.86 Å. At a charge of −1, it has 1 Sb at 1.77 Å.", "The level (+1/−1) lies so near the conduction-band bottom that the charge −1 may not be stable."]}, "run_times": {"this_property": ["Our DFT code, HSE06 single point with band energies (16 atoms, 48 k-points, bands at 9 k-points): 6.2 min on 16 vCPUs (Intel Xeon).", "Our DFT code, HSE06 single point (16 atoms, 48 k-points): 3.6 min on 16 vCPUs (Intel Xeon).", "Our DFT code, r²SCAN single point with band energies (16 atoms, 48 k-points, bands at 4 k-points): 32 s on 4 vCPUs (Intel Xeon).", "Our DFT code, r²SCAN DFPT Γ-point phonons, permittivity and Born charges with their ground state (16 atoms, 72 k-points, 7×7×7 k-mesh for the density and further k-points of its own for the field's response): 9.0 min on 16 vCPUs (Intel Xeon).", "Our DFT code, r²SCAN DFPT Γ-point phonons with their ground state (16 atoms, 6×6×6 k-mesh): 6.0 min on 16 vCPUs (Intel Xeon).", "pydefect, finite-size charge corrections, 14 runs: 2 to 4 s each on 4 vCPUs (AMD EPYC), summing to 36 s.", "Our DFT code, HSE06 single point of the perfect supercell for the step to the valence-band top (64 atoms, 1 k-point): 32 s on 16 vCPUs (Intel Xeon).", "Our DFT code, HSE06 single point with band edges for the step to the valence-band top (16 atoms, 80 k-points): 51 s on 16 vCPUs (Intel Xeon).", "Its runs, timed or not, include those on the perfect crystal, and the semilocal search for the defect's structures."]}}